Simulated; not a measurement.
{"material": "amorphous Sc₀.₈Nb₀.₂O₁.₂₄N₀.₃₁ on 4H-SiC", "family": "amorphous insulators on GaN and silicon carbide", "design": {"channel": "4H-SiC", "host": "Sc", "guest": "Nb", "share": 0.2, "nitrogen": 0.2}, "what": "one periodic stack of amorphous Sc₀.₈Nb₀.₂O₁.₂₄N₀.₃₁ and 4H-SiC(0001), with two interfaces", "formula": "Nb8Sc32C120H24N14O59Si120", "method": "Quenched from the melt with the learned potential PET-MAD, and partly relaxed in r²SCAN with the channel's inner planes held. The barriers use this stack's line-up, HSE06 edges for the channel, and dielectric-dependent PBE0 edges for the vibrating glass. The channel is two mirrored halves, whose backs are capped with hydrogen and face each other across a gap.", "check_against_measurements": {"summary": "Barriers for holes were compared with 18 photoemission values from three groups, mostly of simple oxides on GaN. A change of insulator within one group's values was 0.63 eV off, against 1.03 eV for predicting no change, but among the metal oxides alone it was hardly better than predicting no change. Barriers for electrons failed the same check (1.6 eV off, no better than no change), and oxynitrides, the interface's own dipole and the other properties are unchecked.", "properties": {"barrier for holes": {"bar": "missed, with an error in a change of 0.63 eV, where 0.5 was allowed and predicting no change gives 1.03", "least_change_taken_as_resolved": "0.65 eV"}}, "failed": {"barrier for electrons": "an error in a change of 1.63 eV, against a bar of 0.50 and 1.60 for predicting no change"}}, "known_limit": "Against 12 measured cases on GaN and SiC, ten of this method's conduction edges were within about 0.8 eV, as often high as low. MgO's was about 3 eV too low, and that of an oxide of Al and Ti 1.5 eV too high. So a change in the barrier for electrons between insulators was no better than predicting none.", "caveats": ["By our own rule, a cell is partly crystallised if its cations' strongest Bragg peak is over half a perfect crystal's. Glassy ones have 0.15 to 0.4 of it, and some lie between.", "The hybrid's gaps of these glasses can miss those of real films by about 2 eV either way. Silica's is 9.9 eV against a measured 8.9 (Afanas'ev and Stesmans, 2000), and MgO's barriers on GaN are 2.3 eV for holes and 0.1 for electrons, against a measured 1.2 and 2.8 (Supardan and colleagues, 2019)."], "quench_ps": 13.8, "partly_crystallised": false, "strongest_bragg_peak_of_the_cations": 0.289, "barriers_ev": {"electrons": -0.196, "holes": 1.595}, "r2scan_gap_at_one_k_point_ev": 1.77, "largest_force_left_ev_angstrom": 0.051, "structure_from_learned_potential": {"lattice_angstrom": [[9.228, 5.328, 0.0], [-9.228, 5.328, 0.0], [0.0, 0.0, 43.665]], "sites_fractional": [["Si", 0.0054, 0.506, 0.6271], ["Si", 0.168, 0.838, 0.6277], ["Si", 0.0049, 0.0069, 0.6274], ["Si", 0.1708, 0.3403, 0.6281], ["Si", 0.3371, 0.673, 0.628], ["Si", 0.3364, 0.1739, 0.6271], ["Si", 0.5017, 0.5047, 0.628], ["Si", 0.668, 0.8404, 0.629], ["Si", 0.5035, 0.0062, 0.6279], ["Si", 0.67, 0.343, 0.6281], ["Si", 0.8363, 0.6763, 0.6269], ["Si", 0.8363, 0.1724, 0.628], ["C", 0.1698, 0.6717, 0.6132], ["C", 0.3367, 0.006, 0.6137], ["C", 0.1704, 0.1733, 0.6129], ["C", 0.3362, 0.5053, 0.6135], ["C", 0.5032, 0.8402, 0.6134], ["C", 0.5027, 0.3389, 0.6132], ["C", 0.6666, 0.6727, 0.6139], ["C", 0.8357, 0.0048, 0.6139], ["C", 0.6698, 0.1735, 0.614], ["C", 0.8377, 0.5068, 0.6134], ["C", 0.0034, 0.8404, 0.6127], ["C", 0.0027, 0.3376, 0.6136], ["Si", 0.1671, 0.6674, 0.5701], ["Si", 0.3339, 0.001, 0.5702], ["Si", 0.1673, 0.1678, 0.5699], ["Si", 0.3338, 0.5007, 0.5702], ["Si", 0.5006, 0.8345, 0.5702], ["Si", 0.5003, 0.3342, 0.57], ["Si", 0.6662, 0.6678, 0.5703], ["Si", 0.8334, 0.0005, 0.5703], ["Si", 0.6671, 0.1677, 0.5703], ["Si", 0.834, 0.5009, 0.5701], ["Si", 0.0006, 0.8346, 0.5699], ["Si", 0.0004, 0.3338, 0.5701], ["C", 0.1667, 0.5, 0.5556], ["C", 0.3333, 0.8333, 0.5556], ["C", 0.1667, 1.0, 0.5556], ["C", 0.3333, 0.3333, 0.5556], ["C", 0.5, 0.6667, 0.5556], ["C", 0.5, 0.1667, 0.5556], ["C", 0.6667, 0.5, 0.5556], ["C", 0.8333, 0.8333, 0.5556], ["C", 0.6667, 1.0, 0.5556], ["C", 0.8333, 0.3333, 0.5556], ["C", 0.0, 0.6667, 0.5556], ["C", 0.0, 0.1667, 0.5556], ["Si", 0.1667, 0.5, 0.5123], ["Si", 0.3333, 0.8333, 0.5123], ["Si", 0.1667, 1.0, 0.5123], ["Si", 0.3333, 0.3333, 0.5123], ["Si", 0.5, 0.6667, 0.5123], ["Si", 0.5, 0.1667, 0.5123], ["Si", 0.6667, 0.5, 0.5123], ["Si", 0.8333, 0.8333, 0.5123], ["Si", 0.6667, 1.0, 0.5123], ["Si", 0.8333, 0.3333, 0.5123], ["Si", 0.0, 0.6667, 0.5123], ["Si", 0.0, 0.1667, 0.5123], ["C", 0.1667, 0.6667, 0.4978], ["C", 0.3333, 0.0, 0.4978], ["C", 0.1667, 0.1667, 0.4978], ["C", 0.3333, 0.5, 0.4978], ["C", 0.5, 0.8333, 0.4978], ["C", 0.5, 0.3333, 0.4978], ["C", 0.6667, 0.6667, 0.4978], ["C", 0.8333, 0.0, 0.4978], ["C", 0.6667, 0.1667, 0.4978], ["C", 0.8333, 0.5, 0.4978], ["C", 0.0, 0.8333, 0.4978], ["C", 0.0, 0.3333, 0.4978], ["Si", 0.1667, 0.6667, 0.4546], ["Si", 0.3333, 0.0, 0.4546], ["Si", 0.1667, 0.1667, 0.4546], ["Si", 0.3333, 0.5, 0.4546], ["Si", 0.5, 0.8333, 0.4546], ["Si", 0.5, 0.3333, 0.4546], ["Si", 0.6667, 0.6667, 0.4546], ["Si", 0.8333, 0.0, 0.4546], ["Si", 0.6667, 0.1667, 0.4546], ["Si", 0.8333, 0.5, 0.4546], ["Si", 0.0, 0.8333, 0.4546], ["Si", 0.0, 0.3333, 0.4546], ["C", 1.0, 0.5, 0.4403], ["C", 0.1667, 0.8333, 0.4403], ["C", 0.0, 0.0, 0.4403], ["C", 0.1667, 0.3333, 0.4403], ["C", 0.3333, 0.6667, 0.4403], ["C", 0.3333, 0.1667, 0.4403], ["C", 0.5, 0.5, 0.4403], ["C", 0.6667, 0.8333, 0.4403], ["C", 0.5, 1.0, 0.4403], ["C", 0.6667, 0.3333, 0.4403], ["C", 0.8333, 0.6667, 0.4403], ["C", 0.8333, 0.1667, 0.4403], ["Si", 1.0, 0.5, 0.3969], ["Si", 0.1667, 0.8333, 0.3969], ["Si", 0.0, 0.0, 0.3969], ["Si", 0.1667, 0.3333, 0.3969], ["Si", 0.3333, 0.6667, 0.3969], ["Si", 0.3333, 0.1667, 0.3969], ["Si", 0.5, 0.5, 0.3969], ["Si", 0.6667, 0.8333, 0.3969], ["Si", 0.5, 1.0, 0.3969], ["Si", 0.6667, 0.3333, 0.3969], ["Si", 0.8333, 0.6667, 0.3969], ["Si", 0.8333, 0.1667, 0.3969], ["C", 0.1667, 0.6667, 0.3825], ["C", 0.3333, 0.0, 0.3825], ["C", 0.1667, 0.1667, 0.3825], ["C", 0.3333, 0.5, 0.3825], ["C", 0.5, 0.8333, 0.3825], ["C", 0.5, 0.3333, 0.3825], ["C", 0.6667, 0.6667, 0.3825], ["C", 0.8333, 0.0, 0.3825], ["C", 0.6667, 0.1667, 0.3825], ["C", 0.8333, 0.5, 0.3825], ["C", 0.0, 0.8333, 0.3825], ["C", 0.0, 0.3333, 0.3825], ["H", 0.1667, 0.6667, 0.358], ["H", 0.3333, 0.0, 0.358], ["H", 0.1667, 0.1667, 0.358], ["H", 0.3333, 0.5, 0.358], ["H", 0.5, 0.8333, 0.358], ["H", 0.5, 0.3333, 0.358], ["H", 0.6667, 0.6667, 0.358], ["H", 0.8333, 0.0, 0.358], ["H", 0.6667, 0.1667, 0.358], ["H", 0.8333, 0.5, 0.358], ["H", 0.0, 0.8333, 0.358], ["H", 0.0, 0.3333, 0.358], ["Si", 0.9978, 0.4956, 0.999], ["Si", 0.1637, 0.8305, 0.0], ["Si", 0.0028, 0.999, 0.0017], ["Si", 0.1619, 0.3302, 0.0003], ["Si", 0.3339, 0.6609, 0.998], ["Si", 0.3353, 0.1679, 0.9997], ["Si", 0.5015, 0.5009, 0.9977], ["Si", 0.6666, 0.8327, 0.001], ["Si", 0.4986, 0.9963, 0.9996], ["Si", 0.6657, 0.3303, 0.9997], ["Si", 0.8335, 0.6651, 0.999], ["Si", 0.8346, 0.1657, 0.9996], ["C", 0.166, 0.664, 0.0131], ["C", 0.3322, 0.9986, 0.0137], ["C", 0.1685, 0.1668, 0.0145], ["C", 0.3322, 0.4956, 0.0137], ["C", 0.4983, 0.8309, 0.0143], ["C", 0.5008, 0.3336, 0.0138], ["C", 0.6666, 0.6657, 0.0141], ["C", 0.835, 0.0003, 0.0144], ["C", 0.6663, 0.1635, 0.0135], ["C", 0.8324, 0.4969, 0.0141], ["C", 0.9998, 0.8315, 0.0148], ["C", 0.9978, 0.3315, 0.0147], ["Si", 0.1665, 0.6661, 0.057], ["Si", 0.3331, 0.9997, 0.0574], ["Si", 0.1676, 0.1672, 0.0578], ["Si", 0.3335, 0.4995, 0.0571], ["Si", 0.4993, 0.8326, 0.0574], ["Si", 0.5002, 0.3339, 0.0572], ["Si", 0.6663, 0.666, 0.0573], ["Si", 0.8335, 0.0002, 0.0578], ["Si", 0.6668, 0.1662, 0.0573], ["Si", 0.8331, 0.4994, 0.0573], ["Si", 0.9999, 0.8327, 0.0578], ["Si", 0.9995, 0.3333, 0.0577], ["C", 0.1667, 0.5, 0.072], ["C", 0.3333, 0.8333, 0.072], ["C", 0.1667, 1.0, 0.072], ["C", 0.3333, 0.3333, 0.072], ["C", 0.5, 0.6667, 0.072], ["C", 0.5, 0.1667, 0.072], ["C", 0.6667, 0.5, 0.072], ["C", 0.8333, 0.8333, 0.072], ["C", 0.6667, 1.0, 0.072], ["C", 0.8333, 0.3333, 0.072], ["C", 0.0, 0.6667, 0.072], ["C", 0.0, 0.1667, 0.072], ["Si", 0.1667, 0.5, 0.1153], ["Si", 0.3333, 0.8333, 0.1153], ["Si", 0.1667, 1.0, 0.1153], ["Si", 0.3333, 0.3333, 0.1153], ["Si", 0.5, 0.6667, 0.1153], ["Si", 0.5, 0.1667, 0.1153], ["Si", 0.6667, 0.5, 0.1153], ["Si", 0.8333, 0.8333, 0.1153], ["Si", 0.6667, 1.0, 0.1153], ["Si", 0.8333, 0.3333, 0.1153], ["Si", 0.0, 0.6667, 0.1153], ["Si", 0.0, 0.1667, 0.1153], ["C", 0.1667, 0.6667, 0.1298], ["C", 0.3333, 0.0, 0.1298], ["C", 0.1667, 0.1667, 0.1298], ["C", 0.3333, 0.5, 0.1298], ["C", 0.5, 0.8333, 0.1298], ["C", 0.5, 0.3333, 0.1298], ["C", 0.6667, 0.6667, 0.1298], ["C", 0.8333, 0.0, 0.1298], ["C", 0.6667, 0.1667, 0.1298], ["C", 0.8333, 0.5, 0.1298], ["C", 0.0, 0.8333, 0.1298], ["C", 0.0, 0.3333, 0.1298], ["Si", 0.1667, 0.6667, 0.173], ["Si", 0.3333, 0.0, 0.173], ["Si", 0.1667, 0.1667, 0.173], ["Si", 0.3333, 0.5, 0.173], ["Si", 0.5, 0.8333, 0.173], ["Si", 0.5, 0.3333, 0.173], ["Si", 0.6667, 0.6667, 0.173], ["Si", 0.8333, 0.0, 0.173], ["Si", 0.6667, 0.1667, 0.173], ["Si", 0.8333, 0.5, 0.173], ["Si", 0.0, 0.8333, 0.173], ["Si", 0.0, 0.3333, 0.173], ["C", 1.0, 0.5, 0.1873], ["C", 0.1667, 0.8333, 0.1873], ["C", 0.0, 0.0, 0.1873], ["C", 0.1667, 0.3333, 0.1873], ["C", 0.3333, 0.6667, 0.1873], ["C", 0.3333, 0.1667, 0.1873], ["C", 0.5, 0.5, 0.1873], ["C", 0.6667, 0.8333, 0.1873], ["C", 0.5, 1.0, 0.1873], ["C", 0.6667, 0.3333, 0.1873], ["C", 0.8333, 0.6667, 0.1873], ["C", 0.8333, 0.1667, 0.1873], ["Si", 1.0, 0.5, 0.2306], ["Si", 0.1667, 0.8333, 0.2306], ["Si", 0.0, 0.0, 0.2306], ["Si", 0.1667, 0.3333, 0.2306], ["Si", 0.3333, 0.6667, 0.2306], ["Si", 0.3333, 0.1667, 0.2306], ["Si", 0.5, 0.5, 0.2306], ["Si", 0.6667, 0.8333, 0.2306], ["Si", 0.5, 1.0, 0.2306], ["Si", 0.6667, 0.3333, 0.2306], ["Si", 0.8333, 0.6667, 0.2306], ["Si", 0.8333, 0.1667, 0.2306], ["C", 0.1667, 0.6667, 0.2451], ["C", 0.3333, 0.0, 0.2451], ["C", 0.1667, 0.1667, 0.2451], ["C", 0.3333, 0.5, 0.2451], ["C", 0.5, 0.8333, 0.2451], ["C", 0.5, 0.3333, 0.2451], ["C", 0.6667, 0.6667, 0.2451], ["C", 0.8333, 0.0, 0.2451], ["C", 0.6667, 0.1667, 0.2451], ["C", 0.8333, 0.5, 0.2451], ["C", 0.0, 0.8333, 0.2451], ["C", 0.0, 0.3333, 0.2451], ["H", 0.1667, 0.6667, 0.2696], ["H", 0.3333, 0.0, 0.2696], ["H", 0.1667, 0.1667, 0.2696], ["H", 0.3333, 0.5, 0.2696], ["H", 0.5, 0.8333, 0.2696], ["H", 0.5, 0.3333, 0.2696], ["H", 0.6667, 0.6667, 0.2696], ["H", 0.8333, 0.0, 0.2696], ["H", 0.6667, 0.1667, 0.2696], ["H", 0.8333, 0.5, 0.2696], ["H", 0.0, 0.8333, 0.2696], ["H", 0.0, 0.3333, 0.2696], ["O", 0.168, 0.08, 0.7799], ["O", 0.2489, 0.2077, 0.9066], ["Nb", 0.8389, 0.0287, 0.8204], ["Sc", 0.6898, 0.7967, 0.7538], ["O", 0.6479, 0.9235, 0.7866], ["Sc", 0.8419, 0.7798, 0.879], ["O", 0.1408, 0.3177, 0.9626], ["O", 0.5583, 0.6362, 0.7864], ["O", 0.3458, 0.8554, 0.7194], ["O", 0.7129, 0.825, 0.9056], ["N", 0.1839, 0.3788, 0.7905], ["Sc", 0.3225, 0.9876, 0.6912], ["O", 0.1427, 0.8243, 0.7793], ["O", 0.8325, 0.1733, 0.6662], ["O", 0.5048, 0.1954, 0.7149], ["O", 0.313, 0.9854, 0.913], ["N", 0.0195, 0.0307, 0.667], ["N", 0.1929, 0.5208, 0.7256], ["O", 0.4902, 0.9966, 0.9617], ["Sc", 0.9702, 0.3747, 0.8062], ["O", 0.9254, 0.7282, 0.8409], ["N", 0.5064, 0.504, 0.9582], ["O", 0.8827, 0.1549, 0.7848], ["O", 0.8118, 0.4025, 0.836], ["O", 0.8507, 0.6215, 0.9001], ["Nb", 0.162, 0.1787, 0.6908], ["O", 0.3747, 0.7551, 0.8436], ["Sc", 0.8565, 0.5014, 0.755], ["Sc", 0.9532, 0.5623, 0.8658], ["Sc", 0.3293, 0.815, 0.9375], ["O", 0.7282, 0.516, 0.7856], ["O", 0.7772, 0.3071, 0.7765], ["O", 0.8416, 0.6875, 0.6636], ["Nb", 0.6844, 0.1005, 0.7653], ["Sc", 0.3576, 0.5172, 0.7552], ["O", 0.425, 0.5186, 0.8978], ["O", 0.1494, 0.6868, 0.8974], ["O", 0.1723, 0.8443, 0.6646], ["Sc", 0.3447, 0.9044, 0.8744], ["Sc", 0.5231, 0.6937, 0.9328], ["O", 0.2829, 0.3254, 0.8509], ["O", 0.1585, 0.8309, 0.9612], ["Sc", 0.0835, 0.1766, 0.8801], ["Sc", 0.5025, 0.1544, 0.9315], ["O", 0.5038, 0.4941, 0.6658], ["Sc", 0.309, 0.3782, 0.9346], ["Nb", 0.0583, 0.3949, 0.6991], ["O", 0.8751, 0.3816, 0.8989], ["N", 0.036, 0.0849, 0.8341], ["Sc", 0.676, 0.4947, 0.9373], ["Sc", 0.6133, 0.3167, 0.8033], ["Sc", 0.8488, 0.9788, 0.9372], ["Sc", 0.6896, 0.2592, 0.8697], ["Sc", 0.0282, 0.8868, 0.7482], ["Sc", 0.2752, 0.5944, 0.8807], ["Sc", 0.48, 0.8015, 0.6962], ["Sc", 0.8359, 0.0032, 0.6945], ["Sc", 0.6429, 0.9346, 0.8794], ["O", 0.9972, 0.6861, 0.7285], ["Sc", 0.1669, 0.0228, 0.9324], ["N", 0.8419, 0.6603, 0.9606], ["Nb", 0.227, 0.253, 0.8082], ["O", 0.3337, 0.6992, 0.781], ["O", 0.6733, 0.8451, 0.9635], ["O", 0.3663, 0.3395, 0.7244], ["O", 0.3339, 0.1799, 0.6657], ["N", 0.9918, 0.4777, 0.9589], ["O", 0.0123, 0.0029, 0.9638], ["O", 0.1987, 0.0387, 0.7204], ["N", 0.7717, 0.119, 0.8457], ["O", 0.0221, 0.2022, 0.7155], ["O", 0.5153, 0.2537, 0.8445], ["Nb", 0.5404, 0.3888, 0.6968], ["O", 0.3368, 0.1693, 0.9614], ["O", 0.5072, 0.0124, 0.6665], ["O", 0.5134, 0.6861, 0.7284], ["O", 0.1398, 0.3918, 0.9047], ["O", 0.1027, 0.5335, 0.8423], ["O", 0.8585, 0.8792, 0.7257], ["O", 0.8444, 0.1643, 0.9612], ["O", 0.8752, 0.8407, 0.7864], ["O", 0.8985, 0.1354, 0.9058], ["O", 0.6989, 0.5109, 0.7205], ["O", 0.8699, 0.3775, 0.7152], ["Sc", 0.1976, 0.7111, 0.813], ["O", 0.0339, 0.5483, 0.7811], ["Sc", 0.6822, 0.1958, 0.6931], ["Sc", 0.8801, 0.5684, 0.6897], ["N", 0.4391, 0.7902, 0.9008], ["O", 0.5157, 0.117, 0.7755], ["O", 0.6232, 0.5515, 0.8521], ["O", 0.5648, 0.0707, 0.8904], ["N", 0.686, 0.0374, 0.7253], ["Sc", 0.1938, 0.7052, 0.7466], ["Nb", 0.4782, 0.3882, 0.8713], ["Nb", 0.9682, 0.3306, 0.9303], ["O", 0.6678, 0.8561, 0.6669], ["O", 0.3483, 0.6803, 0.6647], ["O", 0.6534, 0.3187, 0.9617], ["O", 0.7048, 0.8323, 0.8409], ["N", 0.5694, 0.3372, 0.902], ["N", 0.1719, 0.3439, 0.6678], ["Sc", 0.077, 0.9135, 0.8148], ["O", 0.0118, 0.506, 0.6653], ["Sc", 0.4989, 0.7531, 0.8106], ["O", 0.2227, 0.8897, 0.8388], ["Sc", 0.3617, 0.1672, 0.7532], ["Sc", 0.9955, 0.6545, 0.9356], ["Sc", 0.7391, 0.6624, 0.8132], ["N", 0.671, 0.3594, 0.6676], ["N", 0.3466, 0.6607, 0.9593], ["O", 0.4181, 0.3136, 0.7886], ["O", 0.0022, 0.9544, 0.9008]]}, "structure_after_r2scan": {"lattice_angstrom": [[9.228, 5.328, 0.0], [-9.228, 5.328, 0.0], [0.0, 0.0, 43.665]], "sites_fractional": [["Si", 0.0038, 0.5037, 0.6271], ["Si", 0.166, 0.8349, 0.6275], ["Si", 0.0032, 0.004, 0.6274], ["Si", 0.1689, 0.3379, 0.628], ["Si", 0.3351, 0.6703, 0.6279], ["Si", 0.3348, 0.1714, 0.627], ["Si", 0.5002, 0.5021, 0.6278], ["Si", 0.6659, 0.8371, 0.6286], ["Si", 0.5014, 0.0029, 0.6278], ["Si", 0.6681, 0.3405, 0.6282], ["Si", 0.8351, 0.6739, 0.627], ["Si", 0.8347, 0.1698, 0.628], ["C", 0.1683, 0.6693, 0.6131], ["C", 0.335, 0.0036, 0.6138], ["C", 0.169, 0.1711, 0.613], ["C", 0.3349, 0.5031, 0.6136], ["C", 0.5014, 0.8374, 0.6133], ["C", 0.501, 0.3366, 0.6131], ["C", 0.6656, 0.6702, 0.6139], ["C", 0.8341, 0.0025, 0.614], ["C", 0.6681, 0.1711, 0.6142], ["C", 0.8362, 0.5047, 0.6136], ["C", 0.0018, 0.8379, 0.6127], ["C", 0.001, 0.3355, 0.6136], ["Si", 0.1668, 0.667, 0.57], ["Si", 0.3336, 0.0006, 0.5701], ["Si", 0.1671, 0.1674, 0.5699], ["Si", 0.3335, 0.5003, 0.5702], ["Si", 0.5003, 0.834, 0.5701], ["Si", 0.5001, 0.3337, 0.5699], ["Si", 0.666, 0.6673, 0.5703], ["Si", 0.8332, 0.0001, 0.5703], ["Si", 0.6668, 0.1674, 0.5703], ["Si", 0.8338, 0.5006, 0.5701], ["Si", 0.0004, 0.8342, 0.5698], ["Si", 0.0002, 0.3335, 0.5701], ["C", 0.1667, 0.5, 0.5556], ["C", 0.3333, 0.8333, 0.5556], ["C", 0.1667, 1.0, 0.5556], ["C", 0.3333, 0.3333, 0.5556], ["C", 0.5, 0.6667, 0.5556], ["C", 0.5, 0.1667, 0.5556], ["C", 0.6667, 0.5, 0.5556], ["C", 0.8333, 0.8333, 0.5556], ["C", 0.6667, 1.0, 0.5556], ["C", 0.8333, 0.3333, 0.5556], ["C", 0.0, 0.6667, 0.5556], ["C", 0.0, 0.1667, 0.5556], ["Si", 0.1667, 0.5, 0.5123], ["Si", 0.3333, 0.8333, 0.5123], ["Si", 0.1667, 1.0, 0.5123], ["Si", 0.3333, 0.3333, 0.5123], ["Si", 0.5, 0.6667, 0.5123], ["Si", 0.5, 0.1667, 0.5123], ["Si", 0.6667, 0.5, 0.5123], ["Si", 0.8333, 0.8333, 0.5123], ["Si", 0.6667, 1.0, 0.5123], ["Si", 0.8333, 0.3333, 0.5123], ["Si", 0.0, 0.6667, 0.5123], ["Si", 0.0, 0.1667, 0.5123], ["C", 0.1667, 0.6667, 0.4978], ["C", 0.3333, 0.0, 0.4978], ["C", 0.1667, 0.1667, 0.4978], ["C", 0.3333, 0.5, 0.4978], ["C", 0.5, 0.8333, 0.4978], ["C", 0.5, 0.3333, 0.4978], ["C", 0.6667, 0.6667, 0.4978], ["C", 0.8333, 0.0, 0.4978], ["C", 0.6667, 0.1667, 0.4978], ["C", 0.8333, 0.5, 0.4978], ["C", 0.0, 0.8333, 0.4978], ["C", 0.0, 0.3333, 0.4978], ["Si", 0.1667, 0.6667, 0.4546], ["Si", 0.3333, 0.0, 0.4546], ["Si", 0.1667, 0.1667, 0.4546], ["Si", 0.3333, 0.5, 0.4546], ["Si", 0.5, 0.8333, 0.4546], ["Si", 0.5, 0.3333, 0.4546], ["Si", 0.6667, 0.6667, 0.4546], ["Si", 0.8333, 0.0, 0.4546], ["Si", 0.6667, 0.1667, 0.4546], ["Si", 0.8333, 0.5, 0.4546], ["Si", 0.0, 0.8333, 0.4546], ["Si", 0.0, 0.3333, 0.4546], ["C", 1.0, 0.5, 0.4403], ["C", 0.1667, 0.8333, 0.4403], ["C", 0.0, 0.0, 0.4403], ["C", 0.1667, 0.3333, 0.4403], ["C", 0.3333, 0.6667, 0.4403], ["C", 0.3333, 0.1667, 0.4403], ["C", 0.5, 0.5, 0.4403], ["C", 0.6667, 0.8333, 0.4403], ["C", 0.5, 1.0, 0.4403], ["C", 0.6667, 0.3333, 0.4403], ["C", 0.8333, 0.6667, 0.4403], ["C", 0.8333, 0.1667, 0.4403], ["Si", 1.0, 0.5, 0.3969], ["Si", 0.1667, 0.8333, 0.3969], ["Si", 0.0, 0.0, 0.3969], ["Si", 0.1667, 0.3333, 0.3969], ["Si", 0.3333, 0.6667, 0.3969], ["Si", 0.3333, 0.1667, 0.3969], ["Si", 0.5, 0.5, 0.3969], ["Si", 0.6667, 0.8333, 0.3969], ["Si", 0.5, 1.0, 0.3969], ["Si", 0.6667, 0.3333, 0.3969], ["Si", 0.8333, 0.6667, 0.3969], ["Si", 0.8333, 0.1667, 0.3969], ["C", 0.1667, 0.6667, 0.3825], ["C", 0.3333, 0.0, 0.3825], ["C", 0.1667, 0.1667, 0.3825], ["C", 0.3333, 0.5, 0.3825], ["C", 0.5, 0.8333, 0.3825], ["C", 0.5, 0.3333, 0.3825], ["C", 0.6667, 0.6667, 0.3825], ["C", 0.8333, 0.0, 0.3825], ["C", 0.6667, 0.1667, 0.3825], ["C", 0.8333, 0.5, 0.3825], ["C", 0.0, 0.8333, 0.3825], ["C", 0.0, 0.3333, 0.3825], ["H", 0.1667, 0.6667, 0.358], ["H", 0.3333, 0.0, 0.358], ["H", 0.1667, 0.1667, 0.358], ["H", 0.3333, 0.5, 0.358], ["H", 0.5, 0.8333, 0.358], ["H", 0.5, 0.3333, 0.358], ["H", 0.6667, 0.6667, 0.358], ["H", 0.8333, 0.0, 0.358], ["H", 0.6667, 0.1667, 0.358], ["H", 0.8333, 0.5, 0.358], ["H", 0.0, 0.8333, 0.358], ["H", 0.0, 0.3333, 0.358], ["Si", 0.9969, 0.4942, 0.9992], ["Si", 0.1613, 0.8281, 0.0004], ["Si", 0.9999, 0.9967, 0.0014], ["Si", 0.1607, 0.3283, 0.0005], ["Si", 0.3338, 0.6595, 0.9991], ["Si", 0.3332, 0.1653, 0.9999], ["Si", 0.4994, 0.4978, 0.9982], ["Si", 0.6654, 0.831, 0.0009], ["Si", 0.4969, 0.9936, 0.0002], ["Si", 0.6635, 0.3272, 0.9999], ["Si", 0.8307, 0.6617, 0.9989], ["Si", 0.833, 0.1638, 0.9998], ["C", 0.1651, 0.6627, 0.0133], ["C", 0.3304, 0.9964, 0.0137], ["C", 0.1664, 0.1643, 0.0144], ["C", 0.3307, 0.4932, 0.0141], ["C", 0.4983, 0.8297, 0.0147], ["C", 0.4992, 0.3309, 0.0139], ["C", 0.665, 0.6641, 0.014], ["C", 0.8333, 0.9984, 0.0144], ["C", 0.6648, 0.1615, 0.0136], ["C", 0.8306, 0.4945, 0.014], ["C", 0.9974, 0.8294, 0.0146], ["C", 0.9966, 0.3296, 0.0147], ["Si", 0.1662, 0.6657, 0.0571], ["Si", 0.3326, 0.9993, 0.0574], ["Si", 0.1672, 0.1666, 0.0577], ["Si", 0.3332, 0.4988, 0.0573], ["Si", 0.4995, 0.8325, 0.0576], ["Si", 0.4998, 0.3334, 0.0573], ["Si", 0.6661, 0.6658, 0.0572], ["Si", 0.8333, 0.9999, 0.0577], ["Si", 0.6666, 0.1658, 0.0574], ["Si", 0.8327, 0.4989, 0.0572], ["Si", 0.9993, 0.8322, 0.0577], ["Si", 0.9992, 0.3329, 0.0578], ["C", 0.1667, 0.5, 0.072], ["C", 0.3333, 0.8333, 0.072], ["C", 0.1667, 1.0, 0.072], ["C", 0.3333, 0.3333, 0.072], ["C", 0.5, 0.6667, 0.072], ["C", 0.5, 0.1667, 0.072], ["C", 0.6667, 0.5, 0.072], ["C", 0.8333, 0.8333, 0.072], ["C", 0.6667, 1.0, 0.072], ["C", 0.8333, 0.3333, 0.072], ["C", 0.0, 0.6667, 0.072], ["C", 0.0, 0.1667, 0.072], ["Si", 0.1667, 0.5, 0.1153], ["Si", 0.3333, 0.8333, 0.1153], ["Si", 0.1667, 1.0, 0.1153], ["Si", 0.3333, 0.3333, 0.1153], ["Si", 0.5, 0.6667, 0.1153], ["Si", 0.5, 0.1667, 0.1153], ["Si", 0.6667, 0.5, 0.1153], ["Si", 0.8333, 0.8333, 0.1153], ["Si", 0.6667, 1.0, 0.1153], ["Si", 0.8333, 0.3333, 0.1153], ["Si", 0.0, 0.6667, 0.1153], ["Si", 0.0, 0.1667, 0.1153], ["C", 0.1667, 0.6667, 0.1298], ["C", 0.3333, 0.0, 0.1298], ["C", 0.1667, 0.1667, 0.1298], ["C", 0.3333, 0.5, 0.1298], ["C", 0.5, 0.8333, 0.1298], ["C", 0.5, 0.3333, 0.1298], ["C", 0.6667, 0.6667, 0.1298], ["C", 0.8333, 0.0, 0.1298], ["C", 0.6667, 0.1667, 0.1298], ["C", 0.8333, 0.5, 0.1298], ["C", 0.0, 0.8333, 0.1298], ["C", 0.0, 0.3333, 0.1298], ["Si", 0.1667, 0.6667, 0.173], ["Si", 0.3333, 0.0, 0.173], ["Si", 0.1667, 0.1667, 0.173], ["Si", 0.3333, 0.5, 0.173], ["Si", 0.5, 0.8333, 0.173], ["Si", 0.5, 0.3333, 0.173], ["Si", 0.6667, 0.6667, 0.173], ["Si", 0.8333, 0.0, 0.173], ["Si", 0.6667, 0.1667, 0.173], ["Si", 0.8333, 0.5, 0.173], ["Si", 0.0, 0.8333, 0.173], ["Si", 0.0, 0.3333, 0.173], ["C", 1.0, 0.5, 0.1873], ["C", 0.1667, 0.8333, 0.1873], ["C", 0.0, 0.0, 0.1873], ["C", 0.1667, 0.3333, 0.1873], ["C", 0.3333, 0.6667, 0.1873], ["C", 0.3333, 0.1667, 0.1873], ["C", 0.5, 0.5, 0.1873], ["C", 0.6667, 0.8333, 0.1873], ["C", 0.5, 1.0, 0.1873], ["C", 0.6667, 0.3333, 0.1873], ["C", 0.8333, 0.6667, 0.1873], ["C", 0.8333, 0.1667, 0.1873], ["Si", 1.0, 0.5, 0.2306], ["Si", 0.1667, 0.8333, 0.2306], ["Si", 0.0, 0.0, 0.2306], ["Si", 0.1667, 0.3333, 0.2306], ["Si", 0.3333, 0.6667, 0.2306], ["Si", 0.3333, 0.1667, 0.2306], ["Si", 0.5, 0.5, 0.2306], ["Si", 0.6667, 0.8333, 0.2306], ["Si", 0.5, 1.0, 0.2306], ["Si", 0.6667, 0.3333, 0.2306], ["Si", 0.8333, 0.6667, 0.2306], ["Si", 0.8333, 0.1667, 0.2306], ["C", 0.1667, 0.6667, 0.2451], ["C", 0.3333, 0.0, 0.2451], ["C", 0.1667, 0.1667, 0.2451], ["C", 0.3333, 0.5, 0.2451], ["C", 0.5, 0.8333, 0.2451], ["C", 0.5, 0.3333, 0.2451], ["C", 0.6667, 0.6667, 0.2451], ["C", 0.8333, 0.0, 0.2451], ["C", 0.6667, 0.1667, 0.2451], ["C", 0.8333, 0.5, 0.2451], ["C", 0.0, 0.8333, 0.2451], ["C", 0.0, 0.3333, 0.2451], ["H", 0.1667, 0.6667, 0.2696], ["H", 0.3333, 0.0, 0.2696], ["H", 0.1667, 0.1667, 0.2696], ["H", 0.3333, 0.5, 0.2696], ["H", 0.5, 0.8333, 0.2696], ["H", 0.5, 0.3333, 0.2696], ["H", 0.6667, 0.6667, 0.2696], ["H", 0.8333, 0.0, 0.2696], ["H", 0.6667, 0.1667, 0.2696], ["H", 0.8333, 0.5, 0.2696], ["H", 0.0, 0.8333, 0.2696], ["H", 0.0, 0.3333, 0.2696], ["O", 0.1583, 0.0642, 0.7791], ["O", 0.2465, 0.1981, 0.9062], ["Nb", 0.828, 0.0098, 0.82], ["Sc", 0.6825, 0.7745, 0.7528], ["O", 0.6419, 0.9047, 0.7846], ["Sc", 0.8373, 0.7735, 0.8787], ["O", 0.1409, 0.3165, 0.9628], ["O", 0.5476, 0.6154, 0.7851], ["O", 0.3394, 0.8462, 0.7192], ["O", 0.7041, 0.8208, 0.9037], ["N", 0.1769, 0.3637, 0.7906], ["Sc", 0.3179, 0.9803, 0.6909], ["O", 0.1405, 0.8136, 0.7788], ["O", 0.8311, 0.1695, 0.6663], ["O", 0.4994, 0.188, 0.7147], ["O", 0.3083, 0.9772, 0.9137], ["N", 0.0178, 0.0251, 0.667], ["N", 0.1808, 0.5065, 0.7256], ["O", 0.4855, 0.9884, 0.9622], ["Sc", 0.9636, 0.3622, 0.8063], ["O", 0.9143, 0.7127, 0.8407], ["N", 0.503, 0.4978, 0.9584], ["O", 0.8735, 0.1385, 0.7851], ["O", 0.8074, 0.3836, 0.8363], ["O", 0.842, 0.6128, 0.8997], ["Nb", 0.1574, 0.1729, 0.6909], ["O", 0.3859, 0.7598, 0.8438], ["Sc", 0.8485, 0.4861, 0.7551], ["Sc", 0.945, 0.5507, 0.8659], ["Sc", 0.3235, 0.8058, 0.9388], ["O", 0.7175, 0.4943, 0.7857], ["O", 0.7721, 0.2917, 0.7766], ["O", 0.8397, 0.6834, 0.6638], ["Nb", 0.6775, 0.0853, 0.7646], ["Sc", 0.3473, 0.5036, 0.7542], ["O", 0.4272, 0.5056, 0.8974], ["O", 0.1395, 0.6799, 0.8961], ["O", 0.1683, 0.8388, 0.6644], ["Sc", 0.3253, 0.8881, 0.8754], ["Sc", 0.5193, 0.6855, 0.9338], ["O", 0.274, 0.3067, 0.8504], ["O", 0.1525, 0.8243, 0.9614], ["Sc", 0.0801, 0.1618, 0.8797], ["Sc", 0.5004, 0.1437, 0.9319], ["O", 0.5002, 0.4892, 0.6658], ["Sc", 0.3074, 0.3685, 0.9346], ["Nb", 0.0489, 0.3839, 0.6986], ["O", 0.8723, 0.3732, 0.8996], ["N", 0.0254, 0.0645, 0.8339], ["Sc", 0.6704, 0.4859, 0.9369], ["Sc", 0.6062, 0.2972, 0.8045], ["Sc", 0.8438, 0.9742, 0.9359], ["Sc", 0.6867, 0.2374, 0.8703], ["Sc", 0.022, 0.8753, 0.7474], ["Sc", 0.2675, 0.5813, 0.8803], ["Sc", 0.4761, 0.7955, 0.6957], ["Sc", 0.8323, 0.9933, 0.6938], ["Sc", 0.6041, 0.8937, 0.8757], ["O", 0.9897, 0.674, 0.7288], ["Sc", 0.1632, 0.0162, 0.9334], ["N", 0.8353, 0.6529, 0.9603], ["Nb", 0.2173, 0.2358, 0.8079], ["O", 0.325, 0.6831, 0.7803], ["O", 0.6715, 0.8415, 0.9632], ["O", 0.3598, 0.3311, 0.7249], ["O", 0.3329, 0.1771, 0.6658], ["N", 0.9941, 0.479, 0.9591], ["O", 0.0055, 0.9983, 0.9636], ["O", 0.1936, 0.0303, 0.7203], ["N", 0.7593, 0.0947, 0.846], ["O", 0.0176, 0.1923, 0.7156], ["O", 0.5076, 0.2273, 0.8455], ["Nb", 0.5334, 0.3811, 0.6964], ["O", 0.3328, 0.1654, 0.9614], ["O", 0.5035, 0.0068, 0.6664], ["O", 0.5038, 0.6754, 0.7279], ["O", 0.1455, 0.3953, 0.9058], ["O", 0.1014, 0.5252, 0.8421], ["O", 0.8524, 0.8683, 0.7251], ["O", 0.8429, 0.1632, 0.9612], ["O", 0.8677, 0.8189, 0.7852], ["O", 0.9163, 0.1404, 0.9071], ["O", 0.6908, 0.5034, 0.7205], ["O", 0.8613, 0.367, 0.715], ["Sc", 0.193, 0.6998, 0.8125], ["O", 0.0257, 0.537, 0.7817], ["Sc", 0.6762, 0.1873, 0.6926], ["Sc", 0.8723, 0.5602, 0.6897], ["N", 0.4207, 0.7689, 0.9018], ["O", 0.5088, 0.1004, 0.7754], ["O", 0.6104, 0.523, 0.8499], ["O", 0.5584, 0.0507, 0.8915], ["N", 0.6808, 0.028, 0.7243], ["Sc", 0.187, 0.6944, 0.746], ["Nb", 0.4698, 0.3671, 0.8716], ["Nb", 0.9719, 0.3297, 0.9311], ["O", 0.6641, 0.85, 0.6666], ["O", 0.3432, 0.6751, 0.6646], ["O", 0.6498, 0.3134, 0.9618], ["O", 0.6924, 0.8087, 0.8386], ["N", 0.5659, 0.3232, 0.9021], ["N", 0.169, 0.3379, 0.6679], ["Sc", 0.0651, 0.8951, 0.814], ["O", 0.0066, 0.5007, 0.6654], ["Sc", 0.492, 0.7364, 0.8087], ["O", 0.2081, 0.8699, 0.8387], ["Sc", 0.3564, 0.1544, 0.7534], ["Sc", 0.9897, 0.6499, 0.9353], ["Sc", 0.7283, 0.6421, 0.813], ["N", 0.667, 0.3536, 0.6678], ["N", 0.3487, 0.6582, 0.9606], ["O", 0.4091, 0.292, 0.7898], ["O", 0.9973, 0.9432, 0.9012]]}, "definitions": "The barrier for holes is the channel's valence edge less the insulator's, and that for electrons is the insulator's conduction edge less the channel's. By our own rule, the glass's valence edge passes over one filled level for every 20 anions, which in oxides usually puts it 0.2 to 0.7 eV under the highest, and with nitrogen can put it further. Its conduction edge passes over up to as many empty levels that are spread over fewer than ten atoms.", "run_times": ["r²SCAN and HSE06 on the channel's crystal (8 atoms): 8 s on 16 vCPUs (Intel Xeon).", "melt, quench and vibrations of the glass with PET-MAD, 6 runs (102 atoms): 1,617 to 5,100 s each on 4 vCPUs (AMD EPYC).", "r²SCAN relaxation of the glass in the DFT code, 6 runs (102 atoms): 180 to 276 s each on 16 vCPUs (AMD EPYC, Intel Xeon).", "levels of the glass in the DFT code, once with HSE06 and twice with dielectric-dependent PBE0, 6 runs (102 atoms): 249 to 385 s each on 16 vCPUs (AMD EPYC, Intel Xeon).", "melt and quench of the insulator on the channel with PET-MAD, 10 runs (281 atoms): 1,028 to 2,969 s each on 16 vCPUs (AMD EPYC).", "r²SCAN relaxation of the stack in the DFT code, 10 runs (377 atoms): 143 to 460 s each on 16 vCPUs (AMD EPYC, Intel Xeon)."]}